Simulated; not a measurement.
{"material": "amorphous AlLaO₃ on 4H-SiC", "family": "amorphous insulators on GaN and silicon carbide", "design": {"channel": "4H-SiC", "host": "La", "guest": "Al", "share": 0.5, "nitrogen": 0}, "what": "one cell of amorphous AlLaO₃", "formula": "Al21La21O63", "method": "Quenched from the melt with the learned potential PET-MAD, which also gave the vibrations, and relaxed with its cell in r²SCAN (our DFT code). The gap with vibrations is from one snapshot, so its difference from the gap at rest is noisy. A gap is at Γ. It passes over one filled level for every 20 anions, and up to as many empty ones that are spread over fewer than ten atoms. The optical permittivity is from r²SCAN in VASP.", "check_against_measurements": {"summary": "Barriers for holes were compared with 18 photoemission values from three groups, mostly of simple oxides on GaN. A change of insulator within one group's values was 0.63 eV off, against 1.03 eV for predicting no change, but among the metal oxides alone it was hardly better than predicting no change. Barriers for electrons failed the same check (1.6 eV off, no better than no change), and oxynitrides, the interface's own dipole and the other properties are unchecked.", "properties": {"barrier for holes": {"bar": "missed, with an error in a change of 0.63 eV, where 0.5 was allowed and predicting no change gives 1.03", "least_change_taken_as_resolved": "0.65 eV"}}, "failed": {"barrier for electrons": "an error in a change of 1.63 eV, against a bar of 0.50 and 1.60 for predicting no change"}}, "caveats": ["The hybrid's gaps of these glasses can miss those of real films by about 2 eV either way. Silica's is 9.9 eV against a measured 8.9 (Afanas'ev and Stesmans, 2000), and MgO's barriers on GaN are 2.3 eV for holes and 0.1 for electrons, against a measured 1.2 and 2.8 (Supardan and colleagues, 2019)."], "caution": "Some of these results are doubtful; see the notes after them.", "quench_ps": 13.8, "partly_crystallised": false, "density_g_cm3": 4.924, "optical_permittivity_zz": 3.543, "gap_ev": {"r2scan": 4.278, "hse06": 5.325, "dielectric_dependent_pbe0": 6.351, "dielectric_dependent_pbe0_with_vibrations": 6.226}, "cations": {"Al": {"anions_around": 4.238, "median_bond_angstrom": 1.776}, "La": {"anions_around": 6.81, "median_bond_angstrom": 2.515}}, "largest_force_left_ev_angstrom": 0.02, "structure_from_learned_potential": {"lattice_angstrom": [[11.505, 0.0, 0.0], [0.0, 11.505, 0.0], [0.0, 0.0, 11.505]], "sites_fractional": [["O", 0.6328, 0.6918, 0.4976], ["O", 0.2413, 0.7911, 0.7175], ["O", 0.5771, 0.6267, 0.2576], ["O", 0.1214, 0.015, 0.3341], ["O", 0.3946, 0.9307, 0.5239], ["O", 0.8794, 0.4114, 0.9894], ["La", 0.806, 0.1142, 0.4344], ["La", 0.3601, 0.2691, 0.5023], ["La", 0.4283, 0.7554, 0.175], ["O", 0.633, 0.3249, 0.2561], ["Al", 0.0263, 0.7611, 0.061], ["O", 0.0738, 0.3915, 0.2272], ["O", 0.991, 0.9156, 0.7511], ["La", 0.9826, 0.0527, 0.9093], ["La", 0.3193, 0.0043, 0.6963], ["O", 0.1242, 0.5249, 0.9658], ["Al", 0.1119, 0.8279, 0.7963], ["La", 0.0776, 0.3272, 0.9615], ["O", 0.549, 0.9113, 0.1421], ["O", 0.8818, 0.2575, 0.3077], ["Al", 0.8253, 0.8085, 0.8997], ["Al", 0.2724, 0.501, 0.9941], ["Al", 0.5949, 0.4405, 0.8518], ["O", 0.502, 0.3996, 0.7319], ["O", 0.681, 0.3009, 0.5128], ["O", 0.8894, 0.8339, 0.5647], ["Al", 0.1143, 0.106, 0.4543], ["O", 0.9863, 0.1827, 0.0665], ["O", 0.4014, 0.5904, 0.6146], ["O", 0.2728, 0.5242, 0.4142], ["Al", 0.0083, 0.3262, 0.3525], ["O", 0.3285, 0.9105, 0.2827], ["O", 0.8704, 0.9827, 0.3042], ["O", 0.8867, 0.6463, 0.9124], ["La", 0.4059, 0.7269, 0.8374], ["O", 0.1684, 0.2126, 0.8225], ["Al", 0.6517, 0.3883, 0.3925], ["O", 0.9663, 0.6328, 0.1281], ["O", 0.9855, 0.1198, 0.5332], ["Al", 0.8949, 0.7102, 0.6565], ["O", 0.3718, 0.2155, 0.3033], ["O", 0.5886, 0.1702, 0.8693], ["O", 0.0102, 0.6216, 0.4221], ["La", 0.0712, 0.2776, 0.657], ["Al", 0.278, 0.9682, 0.9784], ["Al", 0.4127, 0.5769, 0.4529], ["Al", 0.322, 0.8462, 0.4228], ["O", 0.1139, 0.8095, 0.1809], ["O", 0.2168, 0.03, 0.105], ["O", 0.7432, 0.0182, 0.6237], ["La", 0.9756, 0.8329, 0.3851], ["O", 0.6083, 0.5929, 0.8286], ["Al", 0.8431, 0.9242, 0.6974], ["La", 0.6467, 0.5379, 0.6181], ["O", 0.3843, 0.0612, 0.9214], ["O", 0.6929, 0.7898, 0.9749], ["O", 0.3509, 0.8369, 0.9949], ["O", 0.0955, 0.739, 0.9239], ["O", 0.2792, 0.3472, 0.0294], ["O", 0.5187, 0.4628, 0.4414], ["O", 0.5014, 0.8893, 0.7545], ["O", 0.6231, 0.0108, 0.3929], ["La", 0.1785, 0.6411, 0.5697], ["Al", 0.0316, 0.6004, 0.8594], ["O", 0.7978, 0.9671, 0.8522], ["O", 0.3323, 0.5226, 0.8513], ["O", 0.1344, 0.2456, 0.3906], ["O", 0.4487, 0.1671, 0.6567], ["La", 0.5887, 0.8835, 0.5528], ["O", 0.4046, 0.7198, 0.4003], ["Al", 0.3678, 0.4736, 0.7102], ["La", 0.5863, 0.984, 0.9322], ["O", 0.3096, 0.5635, 0.1294], ["La", 0.2083, 0.2217, 0.1997], ["O", 0.8466, 0.5783, 0.602], ["O", 0.9146, 0.2392, 0.8078], ["O", 0.995, 0.4572, 0.7902], ["La", 0.5206, 0.0806, 0.2472], ["La", 0.5176, 0.4675, 0.1508], ["O", 0.7924, 0.7495, 0.3137], ["O", 0.2217, 0.126, 0.562], ["Al", 0.19, 0.937, 0.2237], ["O", 0.9754, 0.3967, 0.4837], ["La", 0.7995, 0.2531, 0.1281], ["O", 0.7136, 0.5544, 0.063], ["O", 0.7931, 0.7775, 0.7483], ["O", 0.7254, 0.3954, 0.7834], ["O", 0.4961, 0.6448, 0.0177], ["O", 0.5349, 0.3813, 0.9743], ["Al", 0.8633, 0.5592, 0.0393], ["Al", 0.8668, 0.3832, 0.8345], ["La", 0.3939, 0.2502, 0.8714], ["Al", 0.6384, 0.6493, 0.9712], ["O", 0.6907, 0.0911, 0.1188], ["Al", 0.8993, 0.5262, 0.4687], ["La", 0.1416, 0.5751, 0.2523], ["O", 0.2624, 0.3869, 0.646], ["O", 0.1722, 0.9565, 0.87], ["O", 0.7564, 0.5103, 0.3975], ["La", 0.7546, 0.8913, 0.1751], ["Al", 0.6877, 0.6517, 0.3579], ["O", 0.034, 0.6828, 0.7204], ["La", 0.6543, 0.1989, 0.6929], ["O", 0.9173, 0.8626, 0.021], ["O", 0.1802, 0.7982, 0.4542]]}, "structure_after_r2scan": {"lattice_angstrom": [[11.285, -0.105, -0.1], [-0.105, 11.758, -0.065], [-0.1, -0.065, 11.418]], "sites_fractional": [["O", 0.6152, 0.6736, 0.4903], ["O", 0.2488, 0.7979, 0.7172], ["O", 0.5427, 0.6118, 0.2846], ["O", 0.1313, 0.0276, 0.3319], ["O", 0.4004, 0.9652, 0.5135], ["O", 0.8716, 0.4147, 0.9845], ["La", 0.8069, 0.1047, 0.428], ["La", 0.3881, 0.2734, 0.5152], ["La", 0.4112, 0.7543, 0.17], ["O", 0.6238, 0.3373, 0.2506], ["Al", 0.03, 0.7606, 0.0587], ["O", 0.0657, 0.3849, 0.2225], ["O", 0.9873, 0.9025, 0.7514], ["La", 0.9787, 0.0464, 0.9072], ["La", 0.3221, 0.0086, 0.6956], ["O", 0.1124, 0.5223, 0.9726], ["Al", 0.1144, 0.8227, 0.795], ["La", 0.0731, 0.3245, 0.9674], ["O", 0.5457, 0.8993, 0.1417], ["O", 0.8671, 0.253, 0.3008], ["Al", 0.8222, 0.8017, 0.8962], ["Al", 0.2643, 0.5063, 0.9938], ["Al", 0.6006, 0.4354, 0.8568], ["O", 0.4948, 0.3998, 0.742], ["O", 0.661, 0.2744, 0.5018], ["O", 0.8861, 0.8256, 0.5595], ["Al", 0.117, 0.1125, 0.4565], ["O", 0.9688, 0.1814, 0.0558], ["O", 0.4127, 0.6036, 0.64], ["O", 0.3002, 0.5613, 0.3936], ["Al", 0.9966, 0.3225, 0.3473], ["O", 0.3312, 0.9183, 0.2773], ["O", 0.8807, 0.9712, 0.3048], ["O", 0.8868, 0.6441, 0.9107], ["La", 0.4129, 0.727, 0.8321], ["O", 0.1808, 0.2275, 0.8267], ["Al", 0.6479, 0.3812, 0.3957], ["O", 0.9691, 0.6375, 0.13], ["O", 0.9861, 0.1207, 0.5347], ["Al", 0.8999, 0.7077, 0.6544], ["O", 0.3756, 0.2185, 0.307], ["O", 0.6075, 0.1664, 0.8787], ["O", 0.0156, 0.6177, 0.4241], ["La", 0.0791, 0.2858, 0.6536], ["Al", 0.2785, 0.9694, 0.976], ["Al", 0.4548, 0.6033, 0.4243], ["Al", 0.323, 0.8692, 0.4232], ["O", 0.1181, 0.8141, 0.1802], ["O", 0.2152, 0.0328, 0.1009], ["O", 0.7426, 0.009, 0.6185], ["La", 0.9767, 0.8221, 0.3828], ["O", 0.6137, 0.5843, 0.8413], ["Al", 0.8388, 0.9137, 0.6927], ["La", 0.6422, 0.5408, 0.63], ["O", 0.3867, 0.0624, 0.922], ["O", 0.688, 0.7859, 0.9723], ["O", 0.3524, 0.8413, 0.989], ["O", 0.1029, 0.7351, 0.9236], ["O", 0.2871, 0.3589, 0.0391], ["O", 0.5216, 0.4579, 0.4573], ["O", 0.5018, 0.8917, 0.7484], ["O", 0.6316, 0.988, 0.3818], ["La", 0.2088, 0.6532, 0.559], ["Al", 0.033, 0.5983, 0.8561], ["O", 0.7933, 0.959, 0.8486], ["O", 0.3226, 0.528, 0.8537], ["O", 0.125, 0.2478, 0.3895], ["O", 0.4556, 0.1705, 0.6751], ["La", 0.5825, 0.8741, 0.5434], ["O", 0.4164, 0.7533, 0.4273], ["Al", 0.3662, 0.4802, 0.7149], ["La", 0.5848, 0.9809, 0.9339], ["O", 0.2997, 0.5739, 0.1277], ["La", 0.2065, 0.2186, 0.2079], ["O", 0.8458, 0.5778, 0.6011], ["O", 0.9128, 0.2419, 0.8009], ["O", 0.9979, 0.4567, 0.7856], ["La", 0.5081, 0.0627, 0.2543], ["La", 0.4935, 0.4569, 0.152], ["O", 0.7802, 0.7413, 0.3085], ["O", 0.226, 0.1399, 0.5659], ["Al", 0.1878, 0.9441, 0.221], ["O", 0.9691, 0.3935, 0.4798], ["La", 0.775, 0.256, 0.1164], ["O", 0.7181, 0.5647, 0.0825], ["O", 0.789, 0.7689, 0.7431], ["O", 0.7246, 0.3922, 0.7752], ["O", 0.4925, 0.64, 0.0269], ["O", 0.5531, 0.3742, 0.9831], ["Al", 0.865, 0.5598, 0.0397], ["Al", 0.8686, 0.3837, 0.8284], ["La", 0.3984, 0.2498, 0.8759], ["Al", 0.6378, 0.6455, 0.984], ["O", 0.6788, 0.0874, 0.1297], ["Al", 0.9014, 0.5237, 0.4706], ["La", 0.1353, 0.5664, 0.2498], ["O", 0.2652, 0.3993, 0.6308], ["O", 0.1691, 0.9571, 0.8669], ["O", 0.756, 0.5037, 0.3955], ["La", 0.7513, 0.8886, 0.1768], ["Al", 0.6845, 0.6374, 0.3545], ["O", 0.0423, 0.6805, 0.7175], ["La", 0.6722, 0.1884, 0.7007], ["O", 0.9192, 0.8583, 0.0168], ["O", 0.1817, 0.8175, 0.4566]]}, "notes_on_the_results": {"known_limit": "Against 12 measured cases on GaN and SiC, ten of this method's conduction edges were within about 0.8 eV, as often high as low. MgO's was about 3 eV too low, and that of an oxide of Al and Ti 1.5 eV too high. So a change in the barrier for electrons between insulators was no better than predicting none. "}, "run_times": ["r²SCAN and HSE06 on the channel's crystal in our DFT code (8 atoms): 8 s on 16 vCPUs (Intel Xeon).", "melt, quench and vibrations of the glass with PET-MAD, 6 runs (105 atoms): 854 to 948 s each on 4 vCPUs (Intel Xeon).", "r²SCAN relaxation of the glass in our DFT code, 6 runs (105 atoms): 147 to 746 s each on 16 vCPUs (AMD EPYC, Intel Xeon).", "levels of the glass in our DFT code, once with HSE06 and twice with dielectric-dependent PBE0, 6 runs (105 atoms): 318 to 396 s each on 16 vCPUs (AMD EPYC, Intel Xeon).", "melt and quench of the insulator on the channel with PET-MAD, 10 runs (280 atoms): 1,073 to 2,052 s each on 16 vCPUs (AMD EPYC, Intel Xeon).", "r²SCAN relaxation of the stack in our DFT code, 10 runs (376 atoms): 181 to 873 s each on 16 vCPUs (AMD EPYC, Intel Xeon)."]}